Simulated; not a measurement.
{"series": "Crystals of Si and V", "what_changes": "the composition, and with it the structure", "about": "These values are gathered from the members' own records, and the series may have further members that aren't given here. A pair of members is compared in the methods that have both. The methods disagree on it if two put it in opposite orders, each by more than any stated margin, and it's otherwise too close to tell if one is within that margin. Signs are counted likewise. A percentage is null where the mean size is within the margin. Agreement between methods doesn't show that they're right.", "quantities": [{"quantity": "the static energy of formation from the elements, in eV an atom", "methods_and_checks": ["Plane-wave PAW DFT, with no Hubbard U or spin–orbit coupling. rev-vdW-DF2 made the structures, and the other functionals are single points on those. Each energy had a search for lower electronic states, and is extrapolated to no smearing. optB88-vdW is close kin to rev-vdW-DF2, so their agreement shows little, and RPBE has no dispersion, which leaves layered and molecular crystals strained or unbound. Against 26 measured enthalpies of formation of silicides and aluminides, the mean absolute error was 0.032 eV an atom (5.9% of the mean size) in rev-vdW-DF2, 0.046 (8.6%) in r²SCAN+rVV10, 0.049 (9.1%) in optB88-vdW and 0.026 (4.8%) in RPBE. In rev-vdW-DF2, 226 differences between them of over 0.1 eV an atom (0.29 on average) were 15% off, and 100% had the right sign. So rev-vdW-DF2 met our pass mark (0.07 eV an atom and 15%, with differences under 50% off and 85% right in sign). Other solids weren't checked."], "members": [{"member": "VSi2 in P6_222 (180)", "rev-vdW-DF2": -0.439, "r²SCAN+rVV10": -0.489, "optB88-vdW": -0.322, "RPBE": -0.453}, {"member": "V6Si5 in Ibam (72)", "rev-vdW-DF2": -0.513, "r²SCAN+rVV10": -0.589, "optB88-vdW": -0.439, "RPBE": -0.527}, {"member": "V5Si3 in I4/mcm (140)", "rev-vdW-DF2": -0.559, "r²SCAN+rVV10": -0.637, "optB88-vdW": -0.496, "RPBE": -0.573}, {"member": "V3Si in Pm-3n (223)", "rev-vdW-DF2": -0.449, "r²SCAN+rVV10": -0.521, "optB88-vdW": -0.403, "RPBE": -0.452}], "agreement": {"margin": 0.01, "all methods": {"on_each_member's_sign": {"agree": 4, "disagree": 0}, "on_each_pair's_order": {"agree": 5, "disagree": 0, "too_close_to_tell": 1}}, "r²SCAN+rVV10 against rev-vdW-DF2": {"on_each_member's_sign": {"agree": 4, "disagree": 0}, "on_each_pair's_order": {"agree": 5, "disagree": 0, "too_close_to_tell": 1}, "mean_difference": -0.069, "mean_absolute_difference_as_percent_of_the_mean_size": 14.1, "mean_absolute_difference_in_changes_between_members_as_percent_of_their_mean_size": 20.8}, "optB88-vdW against rev-vdW-DF2": {"on_each_member's_sign": {"agree": 4, "disagree": 0}, "on_each_pair's_order": {"agree": 5, "disagree": 0, "too_close_to_tell": 1}, "mean_difference": 0.075, "mean_absolute_difference_as_percent_of_the_mean_size": 15.3, "mean_absolute_difference_in_changes_between_members_as_percent_of_their_mean_size": 52.8}, "RPBE against rev-vdW-DF2": {"on_each_member's_sign": {"agree": 4, "disagree": 0}, "on_each_pair's_order": {"agree": 5, "disagree": 0, "too_close_to_tell": 1}, "mean_difference": -0.0112, "mean_absolute_difference_as_percent_of_the_mean_size": 2.3, "mean_absolute_difference_in_changes_between_members_as_percent_of_their_mean_size": 7.8}}}]}